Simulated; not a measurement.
{"formula": "Sr3Ge2B6O16", "space_group": "P-1", "property": "point defect", "of": {"defect": "B vacancy", "site": ["B", "2i", 0.4611, 0.0903, 0.2409]}, "method": {"name": "r²SCAN supercell at one k-point, searched from several starting structures in PBEsol, corrected for its size, and set against HSE06's band edges", "program": "VASP 6.6.1, with our DFT code for the band edges and the permittivity, and pydefect 0.10.1 for the correction"}, "notes": ["Only the nearest neighbours are listed, so longer bonds may be left out.", "The remaining notes are on the crystal's structure and ground state.", "The gap in r²SCAN is typically 20 to 30% too narrow, by our tests."], "caution": "Some of these results are doubtful; see the notes after them.", "structure": {"cell": {"a": 5.005, "b": 7.343, "c": 8.483, "alpha": 76.49, "beta": 77.2, "gamma": 89.74}, "sites": [["Sr", "1a", 0, 0, 0], ["Sr", "2i", 0.0967, 0.593, 0.7575], ["Ge", "2i", 0.2991, 0.1856, 0.553], ["B", "2i", 0.2707, 0.7422, 0.3042], ["B", "2i", 0.46, 0.3117, 0.9606], ["B", "2i", 0.4611, 0.0903, 0.2409], ["O", "2i", 0.0293, 0.3074, 0.6406], ["O", "2i", 0.1869, 0.3216, 0.9883], ["O", "2i", 0.266, 0.1827, 0.3535], ["O", "2i", 0.2935, 0.9639, 0.6885], ["O", "2i", 0.3312, 0.9347, 0.2043], ["O", "2i", 0.3748, 0.6112, 0.1974], ["O", "2i", 0.3871, 0.704, 0.454], ["O", "2i", 0.409, 0.7719, 0.9147]], "relaxed_in": "r²SCAN", "starting_structure": "a measured one from the Crystallography Open Database"}, "values": {"stable_charges": null, "transition_levels": null, "formation_energy_with_fermi_level_at_valence_band_top_eV": null, "formation_energy_with_fermi_level_in_mid_gap_eV": null}, "ground_state": {"method": "r²SCAN", "program": "our DFT code", "energy_above_hull_meV_per_atom": 0, "magnetic_order": "none"}, "notes_on_the_results": {"notes": ["Charges from +3 to −3 were calculated, in a supercell of 108 atoms whose images lie 10.2 Å apart. There, at one mean-value k-point, away from Γ, VASP relaxed 59 defect structures with PBEsol, and then, with r²SCAN, the best at each charge that the defect held. A relaxation stops, often at its first step in the second functional, once it is predicted to gain under 4 meV more in the first or 8 meV in the second, and that gain is counted. One that runs out of steps may have up to 50 meV left. The size correction (after Kumagai and Oba) uses a static permittivity of 7.4 to 9.2 by axis. Of three sites it is on the one that is lowest at a charge of −3, by 0.50 and 2.21 eV in PBEsol. Its other charges were started only there, and on another site its levels may differ.", "The band edges are HSE06's, by our DFT code, 6.6 eV apart. Aligned by the mean electrostatic potential, HSE06's valence-band top lies 0.87 eV below r²SCAN's, and its conduction-band bottom 0.36 eV above r²SCAN's, whose gap is 5.38 eV with the supercell's settings. Unless it is said below, a deep level stays put while those edges move, so its depth changes by that edge's shift.", "The defect's levels aren't settled, since at a charge of +3 and −1 a run didn't finish or didn't settle.", "The study goes on without counting those runs of the defect, so none of the numbers below is settled. As the Fermi level rises through the gap, the defect's charge goes from +2 to +1, then −1, then −2, then −3. (+2/+1) lies 0.39 eV above the valence-band top and 6.21 eV below the conduction-band bottom. (+1/−1) lies 2.03 eV above the valence-band top and 4.58 eV below the conduction-band bottom. It takes more than one electron at once, but there the charge 0 lies 0.05 eV higher, so near that a negative U isn't shown. (−1/−2) lies 2.68 eV above the valence-band top and 3.93 eV below the conduction-band bottom. (−2/−3) lies 2.88 eV above the valence-band top and 3.73 eV below the conduction-band bottom.", "At a charge of −3, its 4 nearest O (at first 1.44 to 1.50 Å away) move by 0.3 to 0.8 Å outwards. At a charge of −2, with one unpaired electron and 57% of the atoms' spin on one O, its 4 nearest O (at first 1.44 to 1.50 Å away) move by 0.2 to 0.5 Å outwards. At a charge of −1, one O atom nearby moves 1.0 Å, and then has 1 O at 1.49 Å, while 4 other O atoms move 0.5 to 0.7 Å. At a charge of +1, one O atom nearby moves 1.1 Å towards the site, and then has 2 O at 1.42 to 1.48 Å, while one other O atom moves 0.8 Å. At a charge of +2, with one unpaired electron and 66% of the atoms' spin on one O, one O atom nearby moves 1.4 Å, into the empty site, and then has 2 O at 1.42 to 1.47 Å.", "Formation energy, not settled: 2.77 eV with the Fermi level in mid-gap (2.66 eV at the valence-band top and −7.14 eV at the conduction-band bottom), under the conditions of growth that favour the defect most, with a chemical potential, counted from the element at 0 K, of −5.12 eV for B, in equilibrium with O₂ gas at 1000 K and 1 bar, solid SrGeO₃ from the Materials Project and solid SrB₂O₄ from the Materials Project. Under the conditions that favour it least, it costs 2.68 eV more. Where the energy is below zero, the defect would form until it had moved the Fermi level.", "At a charge of −2 the defect can capture an electron from the conduction-band bottom, which frees 3.73 eV. Its luminescence isn't settled, since its levels aren't, so these numbers are only for information. The atoms then move, by 4.3 amu^½ Å in mass-weighted distance, and give 1.29 eV to phonons, so the emission peaks at 2.44 eV. Of that relaxation, 0.42 eV is the correction for the cell's size, mostly for the ions' polarisation beyond it. The motion and its forces are only those within the cell. By the forces that set off that motion, the phonons' mean energy is 87 meV, and so the Huang–Rhys factor is 15. That makes the band 0.79 eV wide at half its height in the cold, and 0.81 eV at 300 K. The two states' parabolas cross 1.2 eV up, which is the classical barrier to capture without light. Any error in HSE06's gap passes into these energies.", "At a charge of +3, +1 and −1 at least one starting structure didn't settle, or rearranged the whole cell, and is left out. At a charge of −1 or above, the vacancy's holes can bond the anions around it in many ways. So further starting structures brought those anions together, or moved one towards the empty site. The most promising new structures, if any, were also relaxed in r²SCAN, and count where it finds them clearly lower. A still lower one isn't ruled out."], "on_the_method": {"known_error": "This sort of defect wasn't checked systematically, but donors' levels deeper than 0.1 eV were 0.4 eV from measured ones on average, and anion vacancies' 0.6 eV; formation energies were 0.5 eV off for Schottky and Frenkel pairs, nearly all in halides, and a like calculation of neutral oxygen vacancies was 0.8 eV off."}}, "run_times": {"this_property": ["Our DFT code, r²SCAN single point (27 atoms, 36 k-points): 20 s on 4 vCPUs (Intel Xeon).", "Our DFT code, HSE06 single point with band energies (27 atoms, 24 k-points, bands at 1 k-point): 2.9 min on 16 vCPUs (Intel Xeon).", "Our DFT code, r²SCAN single point with band energies (27 atoms, 72 k-points, bands at 4 k-points): 16 s on 16 vCPUs (Intel Xeon).", "Our DFT code, r²SCAN DFPT Γ-point phonons, permittivity and Born charges with their ground state (27 atoms, 36 k-points, further k-points of its own for the field's response): 73 s on 16 vCPUs (AMD EPYC).", "pydefect, finite-size charge corrections, 58 runs: 2 to 4 s each on 4 vCPUs, summing to 2.5 min.", "Its runs, timed or not, include those on the perfect crystal, and any on an element, but not those behind its hull of competing phases."]}}